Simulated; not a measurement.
{"formula": "Ba3CoSn2O9", "space_group": "P-3m1", "property": "effective masses", "method": {"name": "r²SCAN+U without spin–orbit coupling or phonons, as the bare bands' conductivity masses, averaged over each edge's carriers at 300 K", "program": "The DFT code and BoltzTraP2 26.3.1"}, "notes": ["A carrier's mass is the harmonic mean over directions.", "The distance to the next band is the least at one k-point, among the states within 0.1 eV of the edge.", "The masses are averaged over magnetic domains.", "The moments are held in their order, which a real crystal may have lost at 300 K. Another order, even of nearly the same energy, can halve or double a heavy mass.", "These masses can depend strongly on the U, and with the same U two codes differed by a quarter in one of our tests. Real carriers in such a crystal may hop as small polarons, which are left out.", "The remaining notes are on the crystal's structure and ground state.", "In our tests on oxides, the gap in r²SCAN with a U missed measured ones by 0.5 eV on average, and was about as often too wide as too narrow.", "r²SCAN+U can choose the wrong magnetic order, or give one to a crystal that really has none."], "caution": "Some of these results are doubtful; see the notes after them.", "structure": {"cell": {"a": 5.767, "c": 7.069}, "sites": [["Ba", "1a", 0, 0, 0], ["Ba", "2d", "1/3", "2/3", 0.3385], ["Co", "1b", 0, 0, 0.5], ["Sn", "2d", "1/3", "2/3", 0.8301], ["O", "3e", 0.5, 0, 0], ["O", "6i", 0.1628, 0.8372, 0.6615]], "relaxed_in": "r²SCAN+U (U = 2.3 eV on Co)", "starting_structure": "a calculated one from the Alexandria database"}, "values": {"electron_mass_mₑ": 4.5, "electron_masses_by_direction_mₑ": {"in the ab plane": 3.2, "along c": 24}, "electron_density_of_states_mass_mₑ": 6.2, "effective_density_of_conduction_states_at_300_K_per_cm3": 3.9e+20, "distance_to_the_next_conduction_band_of_its_spin_eV": 0.02, "hole_mass_mₑ": 2.1, "hole_masses_by_direction_mₑ": {"in the ab plane": 1.9, "along c": 2.5}, "hole_density_of_states_mass_mₑ": 3.5, "effective_density_of_valence_states_at_300_K_per_cm3": 1.7e+20, "distance_to_the_next_valence_band_of_its_spin_eV": 0.0}, "ground_state": {"method": "r²SCAN+U", "program": "dft", "energy_above_hull_meV_per_atom": 93, "magnetic_order": "antiferromagnetic", "kind_of_order_is_decided_in_this_method": false}, "notes_on_the_results": {"notes": ["The gap of these bands, 0.64 eV, is well under HSE06's, 1.58, but HSE06 can overstate the gaps of such compounds, so either may be the nearer.", "The magnetic cell is twice as large as the crystal's primitive cell. That folds the bands, so the next band can be the same one, brought from another wavevector.", "The remaining notes are on the crystal's structure and ground state.", "A non-collinear magnetic order, of which none was calculated, is likely to be lower."], "on_the_method": {"known_error": "We have no test on magnets or on bands as narrow as its electrons', whose masses depend strongly on the functional and the U, and whose real carriers often hop as small polarons."}}, "run_times": {"this_property": ["r²SCAN+U single point with band energies, 6 runs (30 atoms, 96 k-points, spin-polarised): from 30 s (bands at 27 k-points) to 2.5 min (bands at 320 k-points) on 16 vCPUs, summing to 8.8 min.", "BoltzTraP2, band interpolation and Boltzmann transport (30 atoms, 22 bands, 567 irreducible k-points): 30 s on 4 vCPUs (AMD EPYC).", "Together these used 2.4 vCPU-hours."]}}